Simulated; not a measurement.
{"formula": "DyTiSi", "space_group": "P4/nmm", "property": "a calculation that gave no result", "of": {"calculation": "the spins' linear response", "settings": {"transition": "Curie", "functional": "r2SCAN"}}, "method": {"name": "the spins' linear response, for the crystal as relaxed in r²SCAN", "program": "our DFT code"}, "notes": ["The remaining notes are on the crystal's structure and ground state.", "Dy is calculated as trivalent, with its 4f electrons held in the core, so their moment and levels are left out. Its PAW file is pslibrary's, regenerated with an added f projector that was set by agreement with VASP.", "r²SCAN can give a metal moments that are too large, or that the real one lacks, and can choose the wrong order."], "caution": "The crystal's structure or ground state is in some doubt; see the notes after the results.", "structure": {"origin_choice": 2, "cell": {"a": 4.01, "c": 7.658}, "sites": [["Dy", "2c", 0.25, 0.25, 0.3486], ["Ti", "2a", 0.75, 0.25, 0], ["Si", "2c", 0.25, 0.25, 0.7635]], "relaxed_in": "r²SCAN", "starting_structure": "a calculated one from the Materials Project"}, "ground_state": {"method": "r²SCAN", "program": "our DFT code", "energy_above_hull_meV_per_atom": 0, "magnetic_order_without_4f_moments": "ferrimagnetic", "kind_of_order_is_decided_in_this_method": false}, "notes_on_the_results": {"notes": ["The calculation in r²SCAN gave no ordering temperature. The response couldn't be completed, as happens where a moment dies on the finer mesh or the state is unstable, so there are no values.", "The remaining notes are on the crystal's structure and ground state.", "The magnetic order is undecided, since the lowest states are too close to rank with confidence."]}, "run_times": {"this_calculation": ["Our DFT code, r²SCAN single point (24 atoms, 49 k-points, spin-polarised, light settings): 25 s on 4 vCPUs (AMD EPYC).", "Our DFT code, r²SCAN single point with exchange couplings, stopped by an error (24 atoms, 196 k-points, spin-polarised): 9.2 min on 16 vCPUs (AMD EPYC).", "Together these used 2.5 vCPU-hours."]}}